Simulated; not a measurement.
{"formula": "Ag4SbTe2", "space_group": "C2", "property": "electric field gradients and quadrupole couplings", "method": {"name": "r²SCAN+rVV10", "program": "dft", "known_error": "In our tests on 74 crystals, 83 quadrupole couplings of various elements lay typically 10% from the measured ones, and within 25% four times in five, though small ones can be far off."}, "notes": ["The gradients are for atoms at rest. Vzz is the tensor's principal value of largest size. A coupling is the size of eQVzz/h, for the isotope's tabulated quadrupole moment Q (Stone, IAEA, INDC(NDS)-0833, 2021). A site's number counts its element's sites in the structure's order.", "Spin–orbit coupling is left out, which can move the gradients at and beside Sb and Te. In our tests it moved some heavy elements' by next to nothing, and Bi's in Bi₂Se₃ by over half.", "The remaining notes are on the crystal's structure and ground state.", "r²SCAN+rVV10 puts Cu's and Ag's filled d levels too high, so such a compound's gap is typically 0.6 to 1.1 eV too narrow, and can close."], "caution": "Some of these results are doubtful; see the notes after them.", "structure": {"cell": {"a": 13.568, "b": 8.739, "c": 5.855, "beta": 102.95}, "sites": [["Ag", "2a", 0, 0, 0], ["Ag", "2b", 0, 0.01, 0.5], ["Ag", "4c", 0.0761, 0.5135, 0.3536], ["Ag", "4c", 0.2178, 0.3225, 0.2029], ["Ag", "4c", 0.2349, 0.696, 0.2031], ["Sb", "4c", 0.0563, 0.2722, 0.8144], ["Te", "4c", 0.0746, 0.7428, 0.8199], ["Te", "4c", 0.2167, 0.0105, 0.4065]], "relaxed_in": "r²SCAN+rVV10", "starting_structure": "a calculated one from the Alexandria database"}, "values": {"sites": {"Ag1": {"Vzz_1e21_V_per_m2": 8.06, "asymmetry": 0.56}, "Ag2": {"Vzz_1e21_V_per_m2": 0.57, "asymmetry": 0.53}, "Ag3": {"Vzz_1e21_V_per_m2": -5.83, "asymmetry": 0.96}, "Ag4": {"Vzz_1e21_V_per_m2": -4.84, "asymmetry": 0.48}, "Ag5": {"Vzz_1e21_V_per_m2": -5.89, "asymmetry": 0.78}, "Sb": {"Vzz_1e21_V_per_m2": 11.9, "asymmetry": 0.69, "Vzz_axis": "at 64° to its shortest bond (to Ag)", "isotope": "121Sb", "quadrupole_coupling_size_MHz": 156, "highest_NQR_line_MHz": 43.4}, "Te1": {"Vzz_1e21_V_per_m2": 28.1, "asymmetry": 0.32}, "Te2": {"Vzz_1e21_V_per_m2": 13.7, "asymmetry": 0.61}}}, "ground_state": {"method": "r²SCAN+rVV10", "program": "dft", "energy_above_hull_meV_per_atom": 115, "magnetic_order": "none"}, "notes_on_the_results": {"notes": ["By Löwdin's projections, Sb's p orbital along the axis of Vzz holds 1.06 electrons, and the two across it 1.27 each on average. These counts move charge from anions to cations, so they compare only between sites with like neighbours, and to about 0.03 electron. In our tests such counts followed large changes of a gradient, but not always those of about 10%.", "At Ag1, Ag2, Ag3, Ag4, Ag5, Te1 and Te2, a coarser mesh of k-points may change the gradient by up to a quarter, or by 0.04 × 10²¹ V/m² where it is small.", "Where the asymmetry is near 1, Vzz's sign and axis say little.", "The remaining notes are on the crystal's structure and ground state.", "The crystal's relaxation began in space group P1 with 14 atoms in the primitive cell, and ended within 0.03 Å of the higher symmetry of space group C2."]}, "run_times": {"this_property": ["r²SCAN+rVV10 single point with electric field gradients, 2 runs (14 atoms): 58 s (252 k-points) and 3.2 min (576 k-points) on 16 vCPUs (Intel Xeon).", "r²SCAN+rVV10 single point (14 atoms, 252 k-points): 1.9 min on 16 vCPUs (Intel Xeon).", "Together these used 98 vCPU-minutes."]}}